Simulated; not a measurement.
{"formula": "InGaZrBr6", "space_group": "P-31c", "property": "orbital make-up of the electronic states", "method": {"name": "r²SCAN+rVV10, with Löwdin's projections of the states", "program": "our DFT code", "known_error": "In our tests on 61 crystals, our DFT code and VASP agreed within 0.05 eV on a centre and 1 point on a share nine times in ten, but another choice of orbitals often changes a share by 10 to 60% of itself, and typically moves a centre by 0.1 eV, or by 0.3 for an early metal's d and 0.7 for a metal's p."}, "notes": ["Our DFT code projects the states on free atoms' orbitals, made orthogonal by Löwdin's method, and our own script averages over energy, so counts and shares are approximate.", "A shell's centre is the mean energy of the middle 80% of its filled states, over all its element's atoms, and its marks are the means around their 10% and 90% points. Its count includes its share of the bonds, so a formally empty shell has one too.", "Energies are from the valence-band top, and states are counted down to −17 eV. A shell may have gaps between its marks, so its centre is a mean and needn't be a level. Weight in a distant band can pull a mark far out, and the centre too.", "The shares of the highest filled and the lowest empty state are means over any states that are degenerate with them. Those within 0.3 eV can differ, since a flatter band nearby can outweigh that state.", "The rest of the states lies in shells that aren't named, such as most elements' outer s, or in no orbital, as between the atoms. Most metals' empty p shells aren't projected on, so their neighbours' counts and shares take in part of that weight.", "These states are calculated without spin–orbit coupling, which would split Br 4p and In 5p.", "The remaining notes are on the crystal's structure and ground state.", "The gap of a halide in r²SCAN+rVV10 is typically 25 to 35% too narrow, by our tests."], "structure": {"cell": {"a": 7.459, "c": 12.742}, "sites": [["In", "2b", 0, 0, 0], ["Ga", "2c", "1/3", "2/3", 0.25], ["Zr", "2d", "2/3", "1/3", 0.25], ["Br", "12i", 0.0379, 0.385, 0.6305]], "relaxed_in": "r²SCAN+rVV10", "starting_structure": "a calculated one from the Alexandria database"}, "values": {"filled_shells": {"In 5s": {"electrons_per_atom": 1.9, "centre_eV": -2.58, "lower_mark_eV": -5.1, "upper_mark_eV": -0.4}, "In 5p": {"electrons_per_atom": 0.8, "centre_eV": null, "lower_mark_eV": null, "upper_mark_eV": -2.1}, "Ga 4s": {"electrons_per_atom": 1.9, "centre_eV": -3.2, "lower_mark_eV": -5.4, "upper_mark_eV": -0.4}, "Ga 4p": {"electrons_per_atom": 1.0, "centre_eV": null, "lower_mark_eV": null, "upper_mark_eV": -2.1}, "Zr 4d": {"electrons_per_atom": 2.5, "centre_eV": null, "lower_mark_eV": null, "upper_mark_eV": -1.4}, "Br 4p": {"electrons_per_atom": 5.3, "centre_eV": -2.86, "lower_mark_eV": -4.4, "upper_mark_eV": -1.5}}, "shares_within_0.3_eV_of_the_valence_band_top_percent": {"Br 4p": 46, "In 5s": 25, "Ga 4s": 18, "Zr 4d": 8, "Ga 4p": 1, "the rest": 2}, "shares_within_0.3_eV_of_the_conduction_band_bottom_percent": {"Zr 4d": 77, "Br 4p": 13, "In 5p": 5, "Ga 4p": 2, "the rest": 2}, "shares_of_the_highest_filled_state_percent": {"Br 4p": 46, "Ga 4s": 22, "In 5s": 21, "Zr 4d": 10, "the rest": 1}, "shares_of_the_lowest_empty_state_percent": {"Zr 4d": 77, "In 5p": 10, "Br 4p": 9, "Ga 4p": 1, "the rest": 2}}, "ground_state": {"method": "r²SCAN+rVV10", "program": "our DFT code", "energy_above_hull_meV_per_atom": 59, "magnetic_order": "none"}, "notes_on_the_results": {"notes": ["Part of In 5p lies far down, among the s bands, which pull its lower mark down to −15.0 eV, and can pull its centre too, which comes out at −5.34 eV, so neither is given as a value.", "Part of Ga 4p lies far down, among the s bands, which pull its lower mark down to −15.1 eV, and can pull its centre too, which comes out at −5.18 eV, so neither is given as a value.", "Part of Zr 4d lies far down, among the s bands, which pull its lower mark down to −10.6 eV, and can pull its centre too, which comes out at −3.74 eV, so neither is given as a value."]}, "run_times": {"this_property": ["Our DFT code, r²SCAN+rVV10 single point with density of states (18 atoms, 48 k-points, 405-point k-mesh for the density of states): 54 s on 16 vCPUs (Intel Xeon)."]}}